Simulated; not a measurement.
{"material": "amorphous Ge₃₉P₅Te₅₆", "family": "selector and phase-change alloys", "design": {"base": "Te", "second": "Ge", "second_percent": 39, "third": "P", "third_percent": 5, "fourth": null, "fourth_percent": 0}, "nominal_atomic_percent": {"Ge": 39.0, "P": 5.0, "Te": 56.0}, "method": "One cell of this glass, which learned potentials quenched from the melt and DFT then relaxed. One cell's values scatter about the glass's. The melts were cooled under a load, which was chosen to bring six trial glasses near their measured densities. So fast a quench leaves more disorder than a real glass has, and the composition may really crystallise or unmix. VASP then calculated the cells in r²SCAN+rVV10 at one k-point, without spin. A cell counts as relaxed if no force is over 0.15 eV/Å. A learned potential proposes how the ions follow a strain or a field, and directions in which it slides are pinned. That can leave one cell's modulus a fifth too high. The moduli are Voigt's averages, an upper bound. Neighbours are counted within 0.4 Å of the sum of their covalent radii but not across four-membered rings, and their means are over the atoms. The mean bond length averages each kind of bond's median. The formation energy is from the elements' crystals and molecules, whose runs had their own cutoff and k-meshes, with no correction. The electrons' responses are plain r²SCAN's. The spectrum is of independent electrons on a finer mesh, with the empty bands raised by HSE06's shift. Tauc's line is fitted where α is 100,000 to 400,000 per cm. The index is at 1550 nm, from that spectrum alone. The index leaves out the defects' absorption, below the Tauc gap or under 0.25 eV in r²SCAN. A nearly gapless cell's index can be a fifth from the others'.", "check_against_measurements": {"summary": "Against measurements on chalcogenide films and glasses, this method's mean error, and its root-mean-square error in a change, were: density 3% low and 4% (32 cases, and 1 with no value); Young's modulus 14% low and 20% (32 cases); index 7% high and 11% (18 cases); dielectric constant κ 4% high and 24% (8 cases, and 2 with no value); Tauc gap 22% low and 29% (27 cases). Over amorphous materials of all sorts, they were 1% high and 2% for 50 bond lengths, and 1% high and 13% for 53 coordination numbers. Between like materials the Tauc gap did no better than predicting no change. There were too few cases to judge dielectric constant κ. No formation energy or thermal conductivity was compared.", "properties": {"density": {"bar": "met", "least_change_taken_as_resolved": "10%"}, "Young's modulus": {"bar": "missed, with an error in a change of 20%, against a bar of 13% and 44% for predicting no change", "least_change_taken_as_resolved": "22%"}, "refractive index": {"bar": "missed, with an error in a change of 11%, against a bar of 3.5% and 22% for predicting no change", "least_change_taken_as_resolved": "13%"}, "mean bond length": {"bar": "missed, with an error in a change of 2.7% among films, against a bar of 2% and 22% for predicting no change", "least_change_taken_as_resolved": "4%"}, "mean coordination number": {"bar": "missed, with an error in a change of 13% (15% among films), against a bar of 10% and 69% for predicting no change", "least_change_taken_as_resolved": "17%"}}, "failed": {"Tauc gap, between like materials": "an error in a change of 29%, against a bar of 9% and 24% for predicting no change"}}, "atoms_in_the_cell": {"Ge": 39, "P": 6, "Te": 56}, "density_g_per_cm3": 5.341, "youngs_modulus_gpa": 28.921, "mean_coordination": 2.851, "mean_bond_length_angstrom": 2.634, "formation_energy_ev_per_atom": 0.053, "static_dielectric_constant": 29.78, "refractive_index": 4.739, "tauc_gap_ev": 0.409, "bulk_modulus_gpa": 20.563, "shear_modulus_gpa": 11.426, "electronic_dielectric_constant": 16.949, "hse06_gap_between_levels_at_gamma_ev": 0.5, "failures": [], "structure_from_the_learned_potential": {"cubic_cell_side_angstrom": 14.657, "positions_angstrom": {"Ge": [[12.834, 12.766, 5.428], [7.422, 7.306, 10.179], [6.308, 5.176, 1.994], [0.168, 8.045, 7.923], [0.392, 3.89, 13.835], [11.628, 0.89, 7.934], [13.742, 4.491, 6.599], [12.996, 11.414, 0.025], [11.371, 3.39, 13.385], [12.041, 2.008, 10.154], [2.57, 5.788, 1.397], [7.978, 0.391, 7.677], [8.558, 8.516, 6.511], [8.674, 9.754, 13.211], [0.749, 11.73, 0.586], [6.479, 13.987, 2.039], [13.488, 10.125, 10.867], [11.477, 8.36, 1.222], [6.168, 11.268, 10.833], [2.599, 11.223, 11.756], [4.255, 14.627, 6.84], [11.11, 0.744, 4.332], [6.099, 6.984, 0.13], [2.914, 12.607, 3.992], [14.127, 5.966, 3.139], [9.643, 10.331, 9.98], [2.643, 11.46, 7.963], [2.371, 3.098, 5.871], [13.762, 0.273, 13.5], [6.12, 1.164, 11.383], [5.26, 1.778, 2.866], [4.154, 3.336, 14.065], [6.578, 3.289, 10.267], [4.435, 3.964, 9.095], [7.417, 9.821, 2.695], [12.625, 8.954, 4.997], [5.936, 3.588, 5.776], [6.757, 5.766, 6.66], [5.074, 10.783, 14.619]], "P": [[6.597, 0.301, 5.732], [4.349, 2.571, 7.186], [10.033, 13.848, 7.579], [7.16, 2.054, 4.504], [10.275, 3.664, 2.501], [10.439, 13.473, 5.465]], "Te": [[0.819, 11.223, 3.19], [14.617, 6.273, 0.56], [6.175, 8.95, 12.391], [9.599, 1.26, 2.208], [2.22, 2.996, 1.162], [2.15, 9.849, 13.962], [4.061, 12.856, 1.639], [3.587, 9.789, 9.754], [2.435, 13.873, 8.86], [3.765, 5.9, 13.551], [4.952, 8.7, 1.868], [1.581, 6.04, 6.681], [12.204, 4.538, 9.543], [6.503, 7.82, 5.056], [10.169, 1.623, 11.921], [12.447, 7.308, 7.169], [9.156, 6.222, 7.665], [12.604, 9.3, 13.219], [11.685, 6.858, 3.518], [9.901, 8.054, 11.25], [0.171, 7.897, 10.52], [4.966, 6.424, 8.423], [1.889, 4.476, 9.639], [7.708, 11.831, 0.786], [11.927, 10.896, 8.899], [4.409, 11.58, 5.993], [13.322, 14.514, 3.414], [2.67, 0.574, 4.622], [8.322, 2.902, 8.322], [0.329, 12.247, 10.983], [9.842, 4.761, 0.276], [11.12, 2.737, 6.123], [4.397, 4.535, 3.824], [11.737, 13.345, 13.479], [1.373, 14.167, 14.585], [0.41, 10.497, 6.958], [8.774, 12.243, 11.517], [14.384, 1.381, 11.195], [12.646, 5.326, 12.16], [1.226, 7.503, 4.281], [11.726, 10.838, 2.217], [3.641, 1.755, 12.054], [8.795, 8.148, 1.066], [4.56, 12.828, 12.479], [10.145, 10.034, 5.183], [7.239, 14.625, 13.354], [6.522, 2.938, 0.569], [7.207, 12.95, 4.43], [7.494, 5.078, 11.832], [6.144, 14.123, 9.29], [14.259, 3.575, 4.004], [8.433, 5.055, 3.578], [13.817, 14.303, 7.499], [7.602, 10.17, 8.314], [13.119, 2.359, 0.423], [0.723, 2.389, 7.964]]}}, "structure_relaxed_by_dft": {"cubic_cell_side_angstrom": 14.675, "positions_angstrom": {"Ge": [[12.852, 12.726, 5.338], [7.486, 7.341, 10.151], [6.315, 5.202, 2.05], [0.149, 8.083, 7.94], [0.403, 3.893, 13.76], [11.652, 0.901, 7.881], [13.801, 4.456, 6.544], [12.894, 11.485, 14.636], [11.373, 3.374, 13.427], [12.146, 2.024, 10.123], [2.659, 5.795, 1.323], [8.034, 0.442, 7.727], [8.425, 8.607, 6.482], [8.934, 9.65, 13.238], [0.644, 11.577, 0.474], [6.185, 13.933, 2.141], [13.556, 10.232, 10.922], [11.419, 8.557, 1.217], [6.273, 11.328, 10.933], [2.659, 11.18, 11.736], [4.341, 14.51, 6.781], [11.135, 0.739, 4.28], [6.119, 6.932, 14.664], [2.335, 12.322, 4.23], [14.253, 6.089, 3.123], [9.683, 10.44, 10.009], [2.812, 11.4, 7.963], [2.484, 3.067, 5.925], [13.886, 0.291, 13.57], [6.252, 1.185, 11.466], [5.072, 1.824, 2.962], [4.252, 3.296, 14.038], [6.605, 3.332, 10.312], [4.38, 3.902, 9.213], [7.293, 9.726, 2.671], [12.593, 9.169, 4.936], [5.875, 3.552, 5.916], [6.648, 5.78, 6.719], [4.935, 10.713, 14.637]], "P": [[6.637, 0.275, 5.794], [4.383, 2.466, 7.339], [10.056, 13.854, 7.523], [7.017, 2.016, 4.566], [10.27, 3.673, 2.501], [10.482, 13.487, 5.426]], "Te": [[0.703, 10.506, 2.832], [0.052, 6.326, 0.525], [6.314, 8.986, 12.522], [9.538, 1.282, 2.24], [2.274, 3.006, 1.097], [2.057, 9.727, 13.822], [3.827, 12.609, 1.951], [3.709, 9.747, 9.766], [2.486, 13.856, 8.732], [3.794, 5.831, 13.45], [4.863, 8.571, 1.745], [1.564, 6.067, 6.768], [12.189, 4.598, 9.558], [6.406, 7.77, 4.983], [10.228, 1.626, 11.865], [12.425, 7.568, 7.158], [9.052, 6.301, 7.687], [12.522, 9.302, 13.23], [11.789, 6.996, 3.465], [10.009, 8.036, 11.111], [0.184, 7.946, 10.527], [4.931, 6.393, 8.562], [1.814, 4.434, 9.699], [7.48, 11.856, 0.86], [11.992, 11.224, 9.056], [4.533, 11.645, 6.006], [13.362, 14.503, 3.332], [2.874, 0.689, 4.668], [8.387, 2.974, 8.365], [0.469, 12.358, 10.983], [9.897, 4.835, 0.293], [11.13, 2.738, 6.032], [4.337, 4.485, 3.905], [11.787, 13.451, 13.348], [1.388, 14.082, 0.152], [0.532, 10.522, 7.019], [8.793, 12.277, 11.706], [14.491, 1.486, 11.294], [12.622, 5.318, 12.17], [1.327, 7.598, 4.364], [11.426, 11.053, 2.088], [3.715, 1.696, 12.068], [8.773, 8.098, 1.057], [4.534, 12.836, 12.466], [9.997, 10.017, 5.011], [7.364, 0.033, 13.451], [6.561, 2.938, 0.576], [7.248, 12.972, 4.49], [7.666, 5.137, 11.784], [6.294, 14.143, 9.429], [14.448, 3.664, 3.948], [8.489, 5.026, 3.65], [13.827, 14.318, 7.365], [7.629, 10.355, 8.309], [13.169, 2.382, 0.438], [0.587, 2.401, 7.922]]}}, "run_times": ["melt and quench on a learned NEP in LAMMPS, and an anneal on PET-MAD-S 1.6, 6 runs (99 to 101 atoms): 1,018 to 1,344 s each on 4 vCPUs (AMD EPYC).", "r²SCAN+rVV10 relaxation in VASP, 6 runs (99 to 101 atoms): 855 to 1,758 s each on 16 vCPUs (AMD EPYC, Intel Xeon).", "r²SCAN response to a field in VASP, with no result, 2 runs: 81 to 95 s each on 16 vCPUs (AMD EPYC).", "r²SCAN+rVV10 elastic constants in VASP, 6 runs (99 to 101 atoms): 696 to 1,413 s each on 16 vCPUs (AMD EPYC, Intel Xeon).", "HSE06 levels in VASP, 4 runs (99 to 101 atoms): 181 to 227 s each on 16 vCPUs (AMD EPYC, Intel Xeon).", "r²SCAN optical spectrum in VASP, 4 runs (99 to 101 atoms): 650 to 889 s each on 16 vCPUs (AMD EPYC).", "r²SCAN response to a field in VASP, 2 runs (99 to 101 atoms): 2,180 to 3,049 s each on 16 vCPUs (AMD EPYC).", "r²SCAN+rVV10 force constants in VASP, 2 runs (99 to 101 atoms): 584 to 593 s each on 16 vCPUs (AMD EPYC)."]}